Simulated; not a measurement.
{"series": "Se in place of the N on the dangling bonds in a stack of Al₂O₃ on GaN(0001)", "what_changes": "the site", "about": "These values are gathered from the members' own records, and the series may have further members that aren't given here. A pair of members is compared in the methods that have both. The methods disagree on it if two put it in opposite orders, each by more than any stated margin, and it's otherwise too close to tell if one is within that margin. Signs are counted likewise. A percentage is null where the mean size is within the margin. Agreement between methods doesn't show that they're right.", "quantities": [{"quantity": "the energy that passivation takes up, in eV, with atoms exchanged with their elements and the Fermi level at mid-gap in GaN", "methods_and_checks": ["Plane-wave PAW DFT, with waves that fade out about a cutoff of 510 eV and end at 561, the one k-point (¼, ¼, ¼) and 0.01 eV of Gaussian smearing. The meta-GGA r²SCAN and the screened hybrid HSE06 each relaxed all the atoms, at a fixed lattice. The learned potential PET-MAD proposed the forms. Each defect is in its lowest held charge, and a group such as OH is whole unless a note says otherwise. A layer's band edges are calculated apart, in the same functional on a k-mesh, and lined up by the potential at its inner atoms. They are the bulk material's, and lack a thin layer's confinement, though a monolayer's are those of the lone sheet. A crystal's have r²SCAN's shift from spin–orbit coupling, which nothing else has, and a glass's lie in the tails of its bands. Against 10 measured activation energies of H₂'s reaction with dangling bonds and of the H's loss, with zero-point terms, HSE06 was 0.35 eV off on average (16% of their size). That missed our marks, but beat predicting no change between like cases. The others' mean misses were: HISS 0.36 eV (17%), r²SCAN 0.39 eV (18%). At the Si and Ge of a channel, its barriers counted from H₂ in the gas were on average 0.33 eV too low (21%), and its energies to free an H atom 0.48 eV too high (18%). Some of the measured barriers count from H₂ dissolved in the oxide, which could move that first error by 0.1 eV (6%) either way. Those are all in Si, SiGe, SiC or SiO₂, and no other material's, passivant's or step's energy was checked. r²SCAN's anharmonic X–H stretches were on average 2.6% from 12 measured ones, some of them on free surfaces. That failed our check, as it did no better between like cases than predicting no change. Against 10 measured levels of dangling bonds at Si and SiC under SiO₂, HSE06 was 0.58 eV off on average (28% of the gap). That failed our check, as it did no better between like cases than predicting no change. On Si its +1/0 levels were on average 0.31 eV too low (28%), and its 0/−1 levels 0.13 eV too high (12%). On SiC those of a C adatom over a second-layer C, which may not be the measured centre, were 2.01 eV too high (62%). On the hollow site, which was tried afterwards, its +1/0 level was 0.43 eV too low (13%), and its 0/−1 level 0.92 eV too high (28%). Against 46 measured levels of main-group defects in bulk crystals, placed in the middle of such stacks' channels, HSE06 gave a value for 43, and was 0.13 eV off on average (7% of the gap). That missed our marks, but beat predicting no change between like cases. Against 24 measured levels of transition metals placed likewise, HSE06 was 0.18 eV off on average (13% of the gap). That passed our check. Against 9 measured levels in insulators, which are less surely assigned, HSE06 gave a value for 7, and was 0.54 eV off on average (8% of the insulator's calculated gap), mostly too low. That missed our marks, but beat predicting no change between like cases. Against 36 measured valence offsets at insulators, HSE06 was 0.73 eV off on average (36% of their size), mostly too low. That missed our marks, but beat predicting no change between like cases. HSE06's isotropic hyperfine couplings were a median of 22% from 9 measured ones. That missed our marks, but beat predicting no change between like cases. For Al₂O₃ on GaN(0001), the HSE06 barrier for holes from GaN into amorphous Al₂O₃, at its (0001) face, is 0.65 eV (60%) under the median of 5 laboratories' measurements, which span 1.4 eV. For Al₂O₃ on GaN(0001), the HSE06 barrier for holes from GaN into amorphous Al₂O₃, at its (000-1) face, is 0.56 eV (28%) under one laboratory's measurement. For Al₂O₃ on GaN(0001), the HSE06 barrier for electrons from GaN into amorphous Al₂O₃, at its (0001) face, is 0.40 eV (18%) under one laboratory's measurement. On Al₂O₃ on GaN(0001): The disorder of so small a cell leaves a built-in field of about 0.9 V/nm in the film, in HSE06, which shifts its levels with depth. The Al₂O₃ has partly ordered, following the crystal, with its O in five planes, so it is no true glass, though its band edges are taken as the glass's."], "members": [{"member": "a dangling bond on N, backed by three Ga, at H166, 1.2 Å into the GaN from interface 2, the N face, (000-1), of GaN under Al₂O₃", "note": "At mid-gap HSE06 has the charge −1 when bare, and 0 with the passivant.", "HSE06": -1.31, "HISS": -1.37, "r²SCAN": -1.0}, {"member": "a dangling bond on N, backed by three Ga, at H167, 1.3 Å into the GaN from interface 2, the N face, (000-1), of GaN under Al₂O₃", "note": "At mid-gap HSE06 has the charge −1 when bare, and 0 with the passivant.", "HSE06": -1.07, "HISS": -1.15, "r²SCAN": -0.76}], "agreement": {"margin": 0.05, "all methods": {"on_each_member's_sign": {"agree": 2, "disagree": 0}, "on_each_pair's_order": {"agree": 1, "disagree": 0}}, "HISS against HSE06": {"on_each_member's_sign": {"agree": 2, "disagree": 0}, "on_each_pair's_order": {"agree": 1, "disagree": 0}, "mean_difference": -0.07, "mean_absolute_difference_as_percent_of_the_mean_size": 5.9, "mean_absolute_difference_in_changes_between_members_as_percent_of_their_mean_size": 8.3}, "r²SCAN against HSE06": {"on_each_member's_sign": {"agree": 2, "disagree": 0}, "on_each_pair's_order": {"agree": 1, "disagree": 0}, "mean_difference": 0.31, "mean_absolute_difference_as_percent_of_the_mean_size": 26.1, "mean_absolute_difference_in_changes_between_members_as_percent_of_their_mean_size": 0.0}}}]}